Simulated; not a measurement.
{"formula": "NaLiTlBr3", "space_group": "P2_1/m", "property": "relaxed structure and formation energy", "method": {"name": "r²SCAN+rVV10", "program": "our DFT code"}, "notes": ["A learned potential took the relaxation's first steps, and DFT finished it. No distortion of lower symmetry was looked for, except any that an order of spins or orbitals brings, so the crystal may be unstable against one.", "The values with spin–orbit coupling rest on a further run, with no atom moved. All the others leave it out. In our tests on six compounds, our DFT code and VASP differed by 0.01 eV per atom on average in the coupling's effect on the formation energy.", "The hull is built from a list of measured and predicted phases of these elements, in the same method. Most of those were relaxed by a learned potential and then loosely by DFT, which in a few left the potential's cell as it was.", "Without spin–orbit coupling, which lowers free atoms of Tl, Pb, Bi and Po, the cohesive energy is too high.", "A label such as Br1 counts that element's sites, in the structure's order.", "The formation energy is relative to bcc Na, bcc Li, hcp Tl and solid Br₂.", "Our list of phases has no other structure of this formula, so none was compared.", "Without spin–orbit coupling, the gap in r²SCAN+rVV10 of a halide of Tl or Pb is typically about 10% too narrow.", "With spin–orbit coupling a gap in r²SCAN+rVV10 is usually too narrow, so it needn't be nearer the real one than the gap without."], "values": {"formation_energy_eV_per_atom": -1.458, "energy_above_hull_meV_per_atom": 39, "cohesive_energy_eV_per_atom": 3.05, "band_gap_eV": 4.03, "gap_is_direct": true, "least_direct_gap_eV": 4.03, "density_g_per_cm3": 4.52, "volume_Å3_per_atom": 29.03, "magnetic_order": "none", "formation_energy_with_spin_orbit_eV_per_atom": -1.427, "band_gap_with_spin_orbit_eV": 3.72, "least_direct_gap_with_spin_orbit_eV": 3.72, "dimensions_of_bonding": 3, "is_polar": false, "nearest_neighbours_Å": {"Li–Br": 2.46, "Na–Br": 2.88, "Tl–Br": 3.2}, "neighbours": {"Na": "6 Br at 2.88 to 3.08 Å [NaBr₆ octahedron, angles 85 to 95°]", "Li": "4 Br (1 at 2.46, 2 at 2.51 and 1 at 2.55 Å) [LiBr₄ tetrahedron, angles 103 to 118°]", "Tl": "7 Br at 3.20 to 3.63 Å", "Br1": "3 Na (1 at 2.88 and 2 at 2.92 Å) and 2 Tl at 3.20 Å", "Br2": "3 Li (2 at 2.51 and 1 at 2.55 Å), 1 Na at 3.08 Å and 2 Tl at 3.63 Å", "Br3": "1 Li at 2.46 Å, 2 Na at 2.97 Å and 3 Tl (1 at 3.28 and 2 at 3.42 Å)"}, "shortest_distances_of_other_pairs_Å": {"Li–Li": 3.16, "Na–Li": 3.52, "Na–Na": 3.96, "Li–Tl": 3.99}, "lowest_mixture_of_other_formulas": [{"formula": "LiBr", "space_group": "Fm-3m", "share_of_atoms": 0.333, "formation_energy_eV_per_atom": -1.736, "structure_is_from": "the Materials Project"}, {"formula": "NaBr", "space_group": "Fm-3m", "share_of_atoms": 0.333, "formation_energy_eV_per_atom": -1.8, "structure_is_from": "the Materials Project"}, {"formula": "TlBr", "space_group": "Pm-3m", "share_of_atoms": 0.333, "formation_energy_eV_per_atom": -0.954, "structure_is_from": "the Materials Project"}], "energy_above_that_mixture_meV_per_atom": 39}, "structure": {"cell": {"a": 8.769, "b": 4.318, "c": 9.519, "beta": 104.9}, "sites": [["Na", "2e", 0.1626, 0.25, 0.1362], ["Li", "2e", 0.594, 0.25, 0.6097], ["Tl", "2e", 0.7039, 0.25, 0.2284], ["Br", "2e", 0.0468, 0.25, 0.8238], ["Br", "2e", 0.3046, 0.25, 0.4672], ["Br", "2e", 0.607, 0.25, 0.8714]], "relaxed_in": "r²SCAN+rVV10", "before_relaxation": {"source": "a calculated one from the Alexandria database", "space_group": "P2_1/m", "cell": {"a": 9.084, "b": 4.388, "c": 9.832, "beta": 104.42}, "sites": [["Na", "2e", 0.1603, 0.25, 0.1405], ["Li", "2e", 0.5906, 0.25, 0.605], ["Tl", "2e", 0.701, 0.25, 0.2141], ["Br", "2e", 0.053, 0.25, 0.8314], ["Br", "2e", 0.3102, 0.25, 0.4697], ["Br", "2e", 0.6101, 0.25, 0.8631]]}}, "notes_on_the_results": {"notes": ["Through its 6 Br, Na shares edges with 4 Na, 2 Li and 4 Tl, and corners with 1 Li and 6 Tl. Through its 4 Br, Li shares edges with 2 Na, 2 Li and 3 Tl, and corners with 1 Na, 2 Li (Li–Br–Li 118°) and 3 Tl. Through its 7 Br, Tl shares faces with 2 Tl, edges with 4 Na, 3 Li and 2 Tl, and corners with 6 Na and 3 Li.", "No moments survive from a start with parallel spins.", "The band gap is direct, at the zone-boundary point k = (0.5, 0, −0.5). Here k is in the reciprocal axes of the conventional cell."], "on_the_method": {"known_error": "On compounds with a large volume per atom in our tests, it missed measured formation enthalpies by 0.06 eV per atom and volumes by 1.7% on average. Its competing phases and elements may have used any of our builds. Put on one zero, their energies agreed within 0.13 meV per atom in nine of ten, but about one magnetic run in fifty ended in another state."}}, "run_times": {"relaxation_and_ground_state": ["The learned potential PET-MAD, first guess at the structure, which DFT may not use (12 atoms): 13 s on 4 vCPUs (Intel Xeon).", "Our DFT code, r²SCAN+rVV10 single point, 2 runs (12 atoms, 24 k-points): 8 s and 18 s (spin-polarised) on 4 vCPUs (Intel Xeon).", "Our DFT code, r²SCAN+rVV10 relaxation, 2 runs (12 atoms): 7 s (120 k-points, 2 steps) and 20 s (24 k-points, 7 steps) on 16 vCPUs (Intel Xeon).", "Our DFT code, r²SCAN+rVV10 single point with band energies, 2 runs (12 atoms, 30 k-points): 5 s (bands at 28 k-points) and 11 s (bands at 84 k-points) on 16 vCPUs (Intel Xeon).", "Our DFT code, r²SCAN+rVV10+SOC single point with band energies, 2 runs (12 atoms, 24 k-points): 9 s (bands at 12 k-points) and 9 s (with a search for the band edges over many further k-points) on 16 vCPUs (Intel Xeon).", "Together these used 19 vCPU-minutes."]}}